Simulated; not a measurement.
{"formula": "Ba3Ag4Au4", "space_group": "Immm", "property": "optical response and colour of a metal", "method": {"name": "r²SCAN", "program": "dft", "known_error": "In our tests on 21 metals, its reflectance near 633 nm missed the measured one by 4 percentage points in the median, but by 19 to 28 in copper, TiN and AuAl₂, and in an earlier test by 38 in VN."}, "notes": ["The spectrum is that of independent particles, without local fields or spin–orbit coupling. The free electrons' damping isn't calculated, but taken as 0.1 eV. The transitions between bands are smeared by 0.1 eV, and their lifetimes, which would smooth peaks and dips, are left out.", "A reflectance is a flat surface's at normal incidence, and the colour is that of its mirror reflection in daylight. They and ε are means over polarisations. The film is free-standing and has that mean ε, and the sunlight is AM1.5G. The sphere is far smaller than the wavelength, and a value for a range is a mean over photon energy.", "r²SCAN puts the filled d bands of Ag and Au too high, so any transitions from them begin too low, in a true metal by some tenths of an eV.", "The lowest plasmon is taken as the first energy at which ε₁ rises through zero with an ε₂ under 2, or under 5 if that zero is sharp. The strongest peak of energy loss can lie far higher."], "structure": {"cell": {"a": 4.365, "b": 4.648, "c": 29.227}, "sites": [["Ba", "2a", 0, 0, 0], ["Ba", "4j", 0.5, 0, 0.3512], ["Ag", "4i", 0, 0, 0.2523], ["Ag", "4j", 0.5, 0, 0.0984], ["Au", "4i", 0, 0, 0.452], ["Au", "4j", 0.5, 0, 0.192]], "relaxed_in": "r²SCAN", "starting_structure": "a calculated one from the Alexandria database"}, "values": {"unscreened_plasma_energy_of_free_electrons_eV": 3.54, "least_unscreened_plasma_energy_over_polarisations_eV": 2.73, "polarisation_of_plasmon_and_onset": "along c", "lowest_plasmon_eV": 7.25, "interband_onset_eV": null, "reflectance_percent": {"450 nm": 42, "550 nm": 52, "633 nm": 56, "650 nm": 58}, "permittivity_at_633_nm": {"ε1": -5.7, "ε2": 9.0}, "interband_ε2": {"0.5 eV": 42, "0.75 eV": 44, "1 eV": 33, "1.25 eV": 20, "1.5 eV": 17, "2 eV": 8.6, "3 eV": 5.7, "5 eV": 5.0}, "plasmonic_quality_−ε1/ε2_at_633_nm": 0.63, "colour_CIELAB": {"L*": 77, "a*": 0, "b*": 10, "C*": 10}, "sunlight_absorbed_by_an_opaque_piece_percent": 43, "daylight_through_a_10_nm_film_percent": 45, "width_of_hyperbolic_range_eV": 0.0, "absorption_of_a_small_sphere_in_water_um2_per_um3": {"400 to 700 nm": 32, "700 to 1350 nm": 7.3}, "mean_interband_ε2_from_800_to_2500_nm": 31}, "ground_state": {"method": "r²SCAN", "program": "dft", "energy_above_hull_meV_per_atom": 35, "magnetic_order": "none"}, "notes_on_the_results": {"notes": ["The free electrons' plasma energy is 3.54 eV (2.7 along a, 3.9 along b and 3.9 along c). The plasmon is given for light polarised along c, where the crystal conducts best. That polarisation's ε₁ first rises through zero at 3.52 eV, but with an ε₂ of 4.3 that is too damped to count as a plasmon. With such a loss a zero counts only if its width is under a fifth of its energy, and this one's width is 2.06 eV. The lowest zero that is sharp, or has little loss, is the plasmon at 7.25 eV. By axis, the lowest plasmons are: 7.53 eV (a zero at 0.46 eV is too damped) along a, 7.28 eV (a zero at 3.48 eV is too damped) along b and 7.25 eV (a zero at 3.52 eV is too damped) along c.", "For light polarised along c, the ε₂ of the transitions between bands is already over 1 at 0.3 eV, the lowest energy that is looked at, so no onset is given. A clear window, in which it stays under 1 just above the plasmon, is looked for only where the plasmon lies under 5 eV.", "At 633 nm, by axis, ε is −1.3 + 7.9i along a, −4.0 + 11i along b and −12 + 8.3i along c. Depending on the polarisation, it reflects 42% along a, 53% along b and 74% along c, a contrast of 32 points.", "Between 0.5 and 5 eV, a small sphere of it in water absorbs with its most prominent peak at 3.32 eV, where its cross-section for each volume is 53 μm² per μm³ and ε is −1.0 + 4.3i for the polarisation that absorbs most. By 5 eV that cross-section has risen further, to 67. The sphere's plasmon needs ε₁ near −3.5 and a small ε₂.", "From 2.28 eV to 3.52 eV, ε₁ is negative for one polarisation and positive for another, and that is the widest of several such stretches. But to count as hyperbolic it has to be larger in size than ε₂ in both, and no such range is 0.05 eV wide. Within that stretch it comes nearest at 2.68 eV, where ε is 1.5 + 6.4i along a, −4.9 + 8.6i along b and −2.0 + 4.8i along c."]}, "run_times": {"this_property": ["r²SCAN single point with independent-particle optics (11 atoms, 200 k-points, 189 bands, k·p interpolation between the k-points): 2.7 min on 4 vCPUs (AMD EPYC)."]}}